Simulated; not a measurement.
{"formula": "AgVTeO6", "space_group": "P-31c", "property": "infrared spectrum", "method": {"name": "r²SCAN, from the harmonic vibrations at Γ and the Born charges", "program": "dft", "known_error": "In our tests of r²SCAN on 200 measured infrared and Raman lines of 41 crystals, half of the frequencies were within 1.6% and nine in ten within 7%, soft ones worst, but no intensity was compared with a measurement."}, "notes": ["By symmetry, the optical modes are 3A1g + 8Eg, seen in Raman spectra alone; 5A2u + 9Eu, seen in infrared spectra alone; and 4A1u + 5A2g, seen in neither.", "Only a few kinds of bond are examined in naming a mode's motion, so it may also stretch others.", "The lines are at their harmonic, transverse frequencies, and a negative one is imaginary. Stability away from Γ wasn't calculated. Intensities are areas, averaged over directions and for a mole of the formula as it's written. A relative one has the largest as 100, and is null where symmetry forbids the line. Brackets give the direction of the field that is absorbed. Only the main shares of the kinetic energy are given.", "The values leave out spin–orbit coupling.", "The remaining notes are on the crystal's structure and ground state.", "r²SCAN puts Cu's and Ag's filled d levels too high, so such a compound's gap is typically 0.8 to 1.5 eV too narrow, and can close."], "caution": "Some of these results are doubtful; see the notes after them.", "values": {"infrared_active_lines": 14, "strongest_line_cm-1": null}, "structure": {"cell": {"a": 5.098, "c": 10.062}, "sites": [["Ag", "2b", 0, 0, 0], ["V", "2c", "1/3", "2/3", 0.25], ["Te", "2d", "2/3", "1/3", 0.25], ["O", "12i", 0.0067, 0.3863, 0.1445]], "relaxed_in": "r²SCAN", "starting_structure": "a calculated one from the Alexandria database"}, "ground_state": {"method": "r²SCAN", "program": "dft", "energy_above_hull_meV_per_atom": 36, "magnetic_order": "none"}, "notes_on_the_results": {"notes": ["In r²SCAN the gap is only 0.16 eV, under the 0.3 eV that we ask of an infrared spectrum. So the spectrum's numbers are only as calculated, and the instability is unsure too. None but the number of lines counts as a value.", "The Born charges, as means over directions and each element's atoms, are 1.33 for Ag, 6.56 for V, 5.11 for Te and −2.17 for O. A line's dipole needn't follow from the mean Born charges, since their principal values run from 4.64 to 7.52 for V, from 1.64 to 6.84 for Te and from −4.06 to −1.03 for O.", "An imaginary frequency means that in r²SCAN the crystal would distort along that vibration. Moving the atoms along the vibration at 104i cm⁻¹ would lower the space group to P31c."]}, "run_times": {"this_property": ["r²SCAN DFPT Γ-point phonons, permittivity and Born charges with their ground state (18 atoms, 256 k-points, further k-points of its own for the field's response): 2.1 min on 16 vCPUs (AMD EPYC)."]}}